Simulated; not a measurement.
{"formula": "BaGeTeO6", "space_group": "P312", "property": "Seebeck coefficient against doping and temperature", "of": {"carriers": "holes"}, "method": {"name": "Boltzmann equation at a constant relaxation time, on r²SCAN's bands with spin–orbit coupling", "program": "The DFT code and BoltzTraP2 26.3.1", "known_error": "In our only tests with gaps over 1 eV in r²SCAN, on three oxides and TiCoSb, whose gaps reach 2.2 eV, it fell short of all 14 measured coefficients, typically by a third."}, "notes": ["BoltzTraP2 interpolated the bands from 92 k-points that symmetry leaves distinct, and misses further points near the edges by about 2 meV.", "Each mass is that of one parabolic band with as many holes and the same conductivity or Seebeck coefficient.", "The values without an axis are for grains of all orientations side by side.", "While one sign of carrier conducts, the coefficient depends on how the relaxation time changes with energy, and not on its length. The second set of values has scattering in proportion to the density of states, which in doped crystals missed measurements by more, nearly always falling short, and sometimes had the wrong sign.", "Doping only moves the Fermi level in the static crystal's bands, which is crude at 10²¹ per cm³. Phonon drag and polarons are left out, and whether the crystal can be so doped or so heated isn't calculated.", "The remaining notes are on the crystal's structure and ground state.", "The gap in r²SCAN is typically 20 to 30% too narrow, by our tests."], "caution": "Some of these results are doubtful; see the notes after them.", "structure": {"cell": {"a": 5.11, "c": 5.848}, "sites": [["Ba", "1a", 0, 0, 0], ["Ge", "1d", "1/3", "2/3", 0.5], ["Te", "1f", "2/3", "1/3", 0.5], ["O", "6l", 0.0039, 0.3885, 0.6856]], "relaxed_in": "r²SCAN", "starting_structure": "a calculated one, made by putting other elements into a structure from the Materials Project or the Crystallography Open Database and relaxing it with the learned potential PET-OMat"}, "values": {"net_doping_per_cm3": [1e+18, 1e+19, 1e+20, 1e+21], "seebeck_coefficient_microvolt_per_K": {"300 K": [786, 588, 390, 195], "600 K": [841, 642, 444, 245], "900 K": [876, 677, 479, 281]}, "seebeck_coefficient_with_scattering_by_density_of_states_microvolt_per_K": {"300 K": [732, 534, 337, 150], "600 K": [808, 610, 411, 214], "900 K": [853, 655, 457, 259]}, "seebeck_coefficient_by_axis_microvolt_per_K": {"a": {"300 K": [778, 579, 381, 186], "600 K": [835, 637, 438, 240], "900 K": [874, 676, 477, 280]}, "c": {"300 K": [803, 605, 407, 212], "600 K": [851, 652, 454, 254], "900 K": [878, 680, 482, 282]}}, "conductivity_over_relaxation_time_1e18_per_ohm_m_s": {"300 K": [0.0068, 0.068, 0.68, 6.4], "600 K": [0.0045, 0.045, 0.44, 4.2], "900 K": [0.0031, 0.031, 0.31, 3.0]}, "conductivity_over_relaxation_time_by_axis_1e18_per_ohm_m_s": {"a": {"300 K": [0.0068, 0.068, 0.68, 6.3], "600 K": [0.0042, 0.042, 0.42, 3.9], "900 K": [0.0029, 0.029, 0.29, 2.8]}, "c": {"300 K": [0.0067, 0.067, 0.67, 6.6], "600 K": [0.005, 0.049, 0.49, 4.8], "900 K": [0.0036, 0.036, 0.36, 3.5]}}, "fermi_level_below_the_valence_band_top_eV": {"300 K": [-0.18, -0.12, -0.06, 0.01], "600 K": [-0.41, -0.29, -0.17, -0.05], "900 K": [-0.67, -0.49, -0.31, -0.13]}, "conductivity_mass_in_electron_masses": {"300 K": [4.1, 4.1, 4.2, 4.4], "600 K": [6.3, 6.3, 6.4, 6.7], "900 K": [9.0, 9.0, 9.0, 9.4]}, "seebeck_mass_in_electron_masses": {"300 K": [9.6, 9.6, 9.6, 9.2], "600 K": [7.4, 7.4, 7.3, 7.0], "900 K": [6.4, 6.4, 6.4, 6.3]}, "highest_power_factor_over_relaxation_time_1e10_W_per_m_K2_s": {"300 K": 24, "600 K": 25, "900 K": 24}, "doping_at_that_power_factor_per_cm3": {"300 K": 1e+21, "600 K": 1e+21, "900 K": 1e+21}, "seebeck_coefficient_at_that_power_factor_microvolt_per_K": {"300 K": 195, "600 K": 245, "900 K": 281}, "gap_of_these_bands_eV": 3.92}, "ground_state": {"method": "r²SCAN", "program": "dft", "energy_above_hull_meV_per_atom": 0, "magnetic_order": "none"}, "notes_on_the_results": {"notes": ["The bands have a gap of 3.92 eV, against a gap of 3.93 eV without spin–orbit coupling.", "Within 0.3 eV of their top, the valence bands have maxima at a point near k = (0.15, 0.14, 0.08) (one valley, in one spin–orbit branch), at a point near k = (0.15, 0.14, 0.03) (one valley, in one spin–orbit branch, 0.02 eV lower), at a point near k = (0.33, 0.33, 0.33) (2 valleys, in one spin–orbit branch, 0.11 eV lower), at a point near k = (0.15, −0.07, 0.05) (6 valleys, in one spin–orbit branch, 0.14 eV lower) and further off at other points. Here k is in the reciprocal axes of the conventional cell. Valleys with a barrier of under 15 meV between them count as one. Where the coupling parts the spins, a valley that is named for a point may lie beside it.", "The highest power factor is sought among the dopings of 10¹⁷ to 10²¹ per cm³ that give the coefficient the carriers' own sign, and leave the Fermi level within 0.5 eV of the gap. At 300, 600 and 900 K it is still rising at one of those limits."]}, "run_times": {"this_property": ["r²SCAN+SOC single point with band energies, 2 runs (9 atoms, 81 k-points): 11 s (bands at 55 k-points) and 14 s (bands at 74 k-points) on 16 vCPUs (AMD EPYC).", "r²SCAN+SOC single point with band energies (9 atoms, 81 k-points, bands at 3 k-points): 24 s on 4 vCPUs (Intel Xeon).", "BoltzTraP2, band interpolation and Boltzmann transport (9 atoms, 20 bands, 92 irreducible k-points): 14 s on 4 vCPUs (Intel Xeon).", "BoltzTraP2, band interpolation and search for valleys (9 atoms, 20 bands, 92 irreducible k-points): 3 s on 4 vCPUs (Intel Xeon).", "Together these used 9.4 vCPU-minutes."]}}